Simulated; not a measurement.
{"formula": "SbAsTeSe2", "space_group": "R3m", "property": "Seebeck coefficient against doping and temperature", "of": {"carriers": "electrons"}, "method": {"name": "Boltzmann equation at a constant relaxation time, on HSE06's bands with spin–orbit coupling, as our own script fitted them to its levels and r²SCAN's", "program": "The DFT code and BoltzTraP2 26.3.1", "known_error": "In our tests on 16 doped crystals with gaps under 1 eV in r²SCAN, it missed 66 measured coefficients by 20 μV/K in the median, and nine in ten by under 70. Our checks add no k-points between the lines that a note describes, so a value can occasionally be off by several times what they show, above all where many bands cross near an edge, as in a supercell."}, "notes": ["The undoped values hang on the gap, and the coefficient above all on the assumption that electrons and holes have the same relaxation time. At 300 K they hold only for a perfect crystal, since a real one's defects can outnumber so few carriers.", "Each mass is that of one parabolic band with as many electrons and the same conductivity or Seebeck coefficient. Those are of the electrons alone, and count the undoped crystal's own among them.", "The values without an axis are for grains of all orientations side by side.", "While one sign of carrier conducts, the coefficient depends on how the relaxation time changes with energy, and not on its length. The second set of values has scattering in proportion to the density of states, which in doped crystals missed measurements by more, nearly always falling short, and sometimes had the wrong sign.", "Doping only moves the Fermi level in the static crystal's bands, which is crude at 10²¹ per cm³. Phonon drag and polarons are left out, and whether the crystal can be so doped or so heated isn't calculated.", "The remaining notes are on the crystal's structure and ground state.", "The ground state's two gaps alone don't show whether spin–orbit coupling has inverted the bands.", "Without spin–orbit coupling, a narrow gap in r²SCAN+rVV10 of a compound of Sb, Te, Hg or Tl can be too wide as well as too narrow.", "With spin–orbit coupling a gap in r²SCAN+rVV10 is usually too narrow, unless the bands are inverted, so it needn't be nearer the real one than the gap without."], "caution": "Some of these results are doubtful; see the notes after them.", "values": {"net_doping_per_cm3": [1e+18, 1e+19, 1e+20, 1e+21], "seebeck_coefficient_microvolt_per_K": {"300 K": [-229, -94, -58, null], "600 K": [-283, -190, -111, null], "900 K": [-78, -235, -171, null]}, "seebeck_coefficient_with_scattering_by_density_of_states_microvolt_per_K": {"300 K": [-164, -29, 7, null], "600 K": [-234, -84, 0, null], "900 K": [-176, -132, -21, null]}, "seebeck_coefficient_by_axis_microvolt_per_K": {"a": {"300 K": [-232, -96, -59, null], "600 K": [-298, -192, -109, null], "900 K": [-117, -242, -165, null]}, "c": {"300 K": [-211, -77, -54, null], "600 K": [-174, -168, -130, null], "900 K": [137, -175, -230, null]}}, "conductivity_over_relaxation_time_1e18_per_ohm_m_s": {"300 K": [0.23, 1.8, 11, null], "600 K": [0.21, 1.6, 10, null], "900 K": [0.73, 1.5, 9.7, null]}, "conductivity_over_relaxation_time_by_axis_1e18_per_ohm_m_s": {"a": {"300 K": [0.3, 2.4, 15, null], "600 K": [0.28, 2.1, 14, null], "900 K": [0.93, 2.0, 13, null]}, "c": {"300 K": [0.087, 0.57, 2.6, null], "600 K": [0.076, 0.46, 2.6, null], "900 K": [0.34, 0.47, 2.9, null]}}, "undoped_seebeck_coefficient_microvolt_per_K": {"300 K": -211, "600 K": -65, "900 K": -29}, "undoped_seebeck_coefficient_with_scattering_by_density_of_states_microvolt_per_K": {"300 K": -412, "600 K": -250, "900 K": -176}, "undoped_seebeck_coefficient_by_axis_microvolt_per_K": {"a": {"300 K": -294, "600 K": -118, "900 K": -73}, "c": {"300 K": 123, "600 K": 195, "900 K": 191}}, "undoped_conductivity_over_relaxation_time_1e18_per_ohm_m_s": {"300 K": 0.0014, "600 K": 0.11, "900 K": 0.7}, "undoped_conductivity_over_relaxation_time_by_axis_1e18_per_ohm_m_s": {"a": {"300 K": 0.0016, "600 K": 0.13, "900 K": 0.88}, "c": {"300 K": 0.00082, "600 K": 0.055, "900 K": 0.35}}, "undoped_carriers_of_each_sign_per_cm3": {"300 K": 3900000000000000.0, "600 K": 3.9e+17, "900 K": 3.3e+18}, "fermi_level_above_the_conduction_band_bottom_eV": {"300 K": [0.01, 0.11, 0.31, null], "600 K": [-0.06, 0.07, 0.28, null], "900 K": [-0.08, 0.01, 0.24, null]}, "conductivity_mass_in_electron_masses": {"300 K": [0.12, 0.15, 0.25, null], "600 K": [0.16, 0.18, 0.27, null], "900 K": [0.21, 0.22, 0.29, null]}, "seebeck_mass_in_electron_masses": {"300 K": [0.12, 0.15, 0.43, null], "600 K": [0.17, 0.2, 0.44, null], "900 K": [0.28, 0.31, 0.54, null]}, "highest_power_factor_over_relaxation_time_1e10_W_per_m_K2_s": {"300 K": 6.0, "600 K": 34, "900 K": 77}, "doping_at_that_power_factor_per_cm3": {"300 K": 4e+20, "600 K": 5e+20, "900 K": 7e+20}, "seebeck_coefficient_at_that_power_factor_microvolt_per_K": {"300 K": -42, "600 K": -93, "900 K": -126}, "with_a_coefficient_of_at_least_100_microvolt_per_K": {"highest_power_factor_over_relaxation_time_1e10_W_per_m_K2_s": {"300 K": 1.6, "600 K": 15}, "doping_at_that_power_factor_per_cm3": {"300 K": 8e+18, "600 K": 2e+20}, "seebeck_coefficient_at_that_power_factor_microvolt_per_K": {"300 K": -101, "600 K": -100}}, "gap_of_these_bands_eV": 0.32}, "structure": {"cell": {"a": 3.994, "c": 29.117}, "sites": [["Sb", "3a", 0, 0, 0], ["As", "3a", 0, 0, 0.2115], ["Te", "3a", 0, 0, 0.8235], ["Se", "3a", 0, 0, 0.3875], ["Se", "3a", 0, 0, 0.6035]], "relaxed_in": "r²SCAN+rVV10", "starting_structure": "a calculated one, made by putting other elements into a structure from the Materials Project or the Crystallography Open Database and relaxing it with the learned potential PET-OMat"}, "ground_state": {"method": "r²SCAN+rVV10", "program": "dft", "energy_above_hull_meV_per_atom": 6, "magnetic_order": "none"}, "notes_on_the_results": {"notes": ["The bands are r²SCAN's, corrected by a fit to HSE06's own levels at 40 k-points. Near the edges the fit misses a point that is left out of it by about 3 meV, on average.", "The bands have a gap of 0.32 eV, against a gap of 0.16 eV in r²SCAN with spin–orbit coupling.", "Within 0.3 eV of their bottom, the conduction bands have minima at Γ (one valley).", "The sums count the calculated bands' states within 1.2 eV of the band edges, with BoltzTraP2's limit on the Fermi function's argument (fd._FD_XMAX) set to 60. For the second set, our script finds the mean squared velocity at each energy in bins of 0.005 meV, on up to eight randomly shifted k-meshes.", "BoltzTraP2 interpolated the bands from 1,680 k-points that symmetry leaves distinct, and misses further points near the edges by about 1 meV. The crystal's lattice planes lie up to 9.7 Å apart, so each k-point near a band edge was put on a line of 16 across the zone, at right angles to those planes. As a check, the sums were repeated with lines of half as many, and with a Fourier series that is smoother from one line to the next, each time with other random shifts. That changes the given tables of Seebeck coefficients and conductivities by 3% or less, with a coefficient's size taken as at least 86 μV/K and at most 500.", "The undoped crystal's own electrons and holes change the coefficient by 10 μV/K or more up to 10¹⁸ per cm³ at 600 K and up to 10¹⁹ at 900 K, and the second set's often at heavier doping and lower temperature too. Those values hang on the gap, and on giving electrons and holes the same relaxation time.", "A null Seebeck coefficient at one doping is where the Fermi level would lie over 0.5 eV beyond the gap, which wasn't calculated.", "The highest power factor is sought among the dopings of 10¹⁷ to 10²¹ per cm³ that give the coefficient the carriers' own sign, and leave the Fermi level within 0.5 eV of the gap. At 300, 600 and 900 K it is still rising at one of those limits. At 300 and 600 K its coefficient is under 100 μV/K in size, so the carriers' own conduction of heat would leave a poor thermoelectric."]}, "run_times": {"this_property": ["r²SCAN single point, 2 runs (5 atoms): 6 s (100 k-points) and 8 s (392 k-points) on 4 vCPUs (AMD EPYC).", "r²SCAN single point with band energies, 3 runs (5 atoms, 200 k-points): from 6 s (bands at 3 k-points) to 18 s (bands at 104 k-points) on 4 vCPUs (AMD EPYC), summing to 32 s.", "r²SCAN+SOC single point with band energies, 3 runs (5 atoms, 169 k-points): from 11 s (bands at 48 k-points) to 24 s (bands at 112 k-points) on 16 vCPUs (AMD EPYC), summing to 57 s.", "r²SCAN+SOC single point with band energies, 5 runs (5 atoms, 169 k-points): from 14 s (bands at 4 k-points) to 20 s (bands at 14 k-points) on 4 vCPUs (AMD EPYC), summing to 85 s.", "Gaussian-process model of a hybrid's correction to the bands, 3 runs: 1 s each on 4 vCPUs (Intel Xeon), summing to 3 s.", "HSE06+SOC single point with band energies, 2 runs (5 atoms, 49 k-points, light settings): 1.7 min (bands at 14 k-points) and 1.8 min (bands at 18 k-points) on 16 vCPUs (AMD EPYC).", "r²SCAN+SOC single point with band energies, 8 runs (5 atoms, 169 k-points): from 58 s (bands at 174 k-points) to 2.4 min (bands at 175 k-points) on 16 vCPUs (Intel Xeon), summing to 13 min.", "BoltzTraP2, band interpolation and Boltzmann transport, 3 runs (5 atoms, 10 bands): from 70 s to 2.4 min (both of those: 1,680 irreducible k-points) on 4 vCPUs (AMD EPYC), summing to 5.1 min.", "BoltzTraP2, band interpolation and search for valleys (5 atoms, 10 bands, 288 irreducible k-points): 28 s on 4 vCPUs (AMD EPYC).", "Together these used 5.2 vCPU-hours."]}}